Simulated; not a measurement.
{"formula": "TiCl4", "space_group": "P2_1/c", "property": "relaxed structure and ground state", "method": {"name": "PBE+D3", "program": "dft", "in_general": "The crystal is relaxed with density functional theory in a plane-wave PAW code, using PBE+D3, with spin. That is PBE, a GGA functional, with the D3(BJ) correction for dispersion forces. DFT starts from a learned potential's guess (PET-MAD or PET-OMat) where that lies near the starting structure, and from the starting structure too where the guess goes far. A few collinear magnetic orders are tried wherever a moment survives, and the relaxation keeps the starting symmetry unless such an order lowers it. All this is at 0 K, for perfectly ordered crystals, without zero-point energy, spin–orbit coupling or a Hubbard U."}, "structure": {"cell": {"a": 9.679, "b": 6.49, "c": 9.685, "beta": 102.03}, "sites": [["Ti", "4e", 0.2495, 0.078, 0.3686], ["Cl", "4e", 0.0684, 0.0769, 0.192], ["Cl", "4e", 0.1925, 0.5794, 0.0474], ["Cl", "4e", 0.3108, 0.1052, 0.926], ["Cl", "4e", 0.4243, 0.5827, 0.8055]], "relaxed_in": "PBE+D3", "starting_structure": "a measured one from the Crystallography Open Database", "before_relaxation": {"space_group": "P2_1/c", "cell": {"a": 9.67, "b": 6.474, "c": 9.682, "beta": 102.17}, "sites": [["Ti", "4e", 0.2491, 0.0767, 0.3667], ["Cl", "4e", 0.0686, 0.0749, 0.1911], ["Cl", "4e", 0.1932, 0.5797, 0.0447], ["Cl", "4e", 0.3102, 0.1077, 0.9235], ["Cl", "4e", 0.4228, 0.5833, 0.8043]]}}, "values": {"volume_Å3_per_atom": 29.75, "density_g_per_cm3": 2.12, "formation_energy_eV_per_atom": -1.673, "band_gap_eV": 3.28, "least_direct_gap_eV": 3.31, "magnetic_order": "none"}, "measured": ["Measured at 150 K: a = 9.670 Å, b = 6.474 Å, c = 9.682 Å and β = 102.17° (Dawson et al., Acta Crystallographica E, 2002; COD 2201249). The relaxed volume is 0.4% larger. In the measured cell, the relaxed fractional coordinates put every atom within 0.03 Å of its measured place."], "notes_on_the_results": {"notes": ["Relaxed TiCl₄: space group P2_1/c, 20 atoms in the primitive cell, 29.75 Å³ per atom, 2.12 g/cm³", "Neighbours: Ti has 4 Cl at 2.18 Å [TiCl₄ tetrahedron]. Cl1 has 1 Ti at 2.18 Å. Cl2 has 1 Ti at 2.18 Å. Cl3 has 1 Ti at 2.18 Å. Cl4 has 1 Ti at 2.18 Å.", "The strongest bonds, judged by their lengths, form separate TiCl₄ groups, and the shortest contact between those is Cl–Cl at 3.71 Å.", "Formation energy: −1.673 eV per atom, from ω-Ti (space group P6/mmm; PBE+D3 puts this form 15 meV per atom lower than hcp Ti) and Cl₂ molecules.", "Magnetism: no moments survive from a start with parallel spins.", "Band gap (PBE+D3): 3.28 eV, indirect, from the zone-boundary point k = (0.5, 0, 0) to the zone-boundary point k = (0, 0.5, 0.5). The least direct gap is 3.31 eV, at a point near k = (0, 0.43, 0). Here k is in the reciprocal axes of the conventional cell."]}, "run_times": {"this_calculation": ["PBE+D3 single point (20 atoms, 18 k-points, spin-polarised): 12 s on 4 vCPUs (AMD EPYC).", "PBE+D3 relaxation, 2 runs (20 atoms): 7 s (18 k-points, 6 steps) and 7 s (72 k-points, 2 steps) on 16 vCPUs.", "PBE+D3 single point with band energies, 2 runs (20 atoms, 18 k-points): 9 s (bands at 68 k-points) and 28 s (bands at 62 k-points) on 16 vCPUs.", "PBE+D3 single point with band energies, 2 runs (20 atoms, 18 k-points): 7 s (bands at 5 k-points) and 10 s (bands at 10 k-points) on 4 vCPUs (AMD EPYC).", "s-dftd3, D3 dispersion energies at several volumes (20 atoms): 1 s on 4 vCPUs (AMD EPYC).", "Together these used 16 vCPU-minutes."]}}